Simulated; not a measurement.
{"formula": "Hf7ZrO16", "space_group": "P-1", "property": "phonon spectrum", "method": {"name": "harmonic phonons by finite displacements in r²SCAN", "program": "The DFT code for the forces and phonopy 4.13 for the interpolation, with our own scripts for the force constants and sums", "known_error": "In our tests of r²SCAN on insulators without moments, the highest optical frequency at Γ, without any longitudinal shift, was typically 1.3% from the measured one (91 crystals) and the entropy at 298 K 1.2% (62), with nine in ten within about 6 and 4%, but one soft polar mode was 30% too low."}, "notes": ["The force constants are from frozen waves at 8 distinct wavevectors, on a superlattice that is at least 17 Å across.", "The LO–TO splitting is from Born charges and ε∞ found by perturbation theory with r²SCAN.", "The optical frequencies at Γ are without the shift of the longitudinal modes.", "The sums over the modes are given whether or not the crystal survives to each temperature, and leave out anharmonicity and thermal expansion.", "An instability between the calculated wavevectors could be missed, as could a weak one to a uniform strain.", "The Debye temperature is that of a Debye spectrum with the same mean frequency, and can lie far from the usual one, which rests on the sound waves.", "The dispersion's lines are in the reciprocal axes of the conventional cell, and run from Γ up to the wave that doubles the primitive cell. A point with * is interpolated, which is least sure for the lowest branches, and can make a real mode imaginary. At ζ = 0 the longitudinal modes have their shift for that direction. Only the lowest and the highest modes are listed, and … stands for the rest.", "Wavevectors q are in the reciprocal axes of the conventional cell.", "The values leave out spin–orbit coupling.", "The remaining notes are on the crystal's structure and ground state.", "The gap in r²SCAN is typically 20 to 30% too narrow, by our tests."], "structure": {"cell": {"a": 8.501, "b": 8.502, "c": 9.49, "alpha": 110.88, "beta": 108.04, "gamma": 104.81}, "sites": [["Hf", "2i", 0.1248, 0.1172, 0.284], ["Hf", "2i", 0.1249, 0.6171, 0.784], ["Hf", "2i", 0.1667, 0.4087, 0.0337], ["Hf", "2i", 0.166, 0.9085, 0.5341], ["Hf", "2i", 0.3331, 0.091, 0.9659], ["Hf", "2i", 0.3327, 0.59, 0.4655], ["Hf", "2i", 0.375, 0.3833, 0.7161], ["Zr", "2i", 0.3758, 0.8832, 0.2169], ["O", "2i", 0.0886, 0.1317, 0.887], ["O", "2i", 0.0887, 0.6315, 0.387], ["O", "2i", 0.1094, 0.6458, 0.0139], ["O", "2i", 0.1103, 0.1475, 0.5154], ["O", "2i", 0.1317, 0.345, 0.2349], ["O", "2i", 0.1318, 0.8452, 0.7348], ["O", "2i", 0.2442, 0.9525, 0.3635], ["O", "2i", 0.2447, 0.4518, 0.8629], ["O", "2i", 0.2551, 0.0494, 0.1371], ["O", "2i", 0.2552, 0.5479, 0.637], ["O", "2i", 0.3667, 0.1546, 0.7648], ["O", "2i", 0.3678, 0.6529, 0.2649], ["O", "2i", 0.3896, 0.3528, 0.4847], ["O", "2i", 0.3895, 0.8528, 0.9837], ["O", "2i", 0.4098, 0.8668, 0.612], ["O", "2i", 0.4113, 0.368, 0.1122]], "relaxed_in": "r²SCAN", "starting_structure": "an ordered model of a disordered alloy, made by putting other elements into a structure from the Materials Project or the Crystallography Open Database and relaxing it with the learned potential PET-OMat"}, "values": {"has_imaginary_modes": false, "highest_frequency_cm-1": 803, "optical_frequencies_at_gamma_cm-1": [91, 92, 104, 104, 105, 109, 111, 112, 114, 118, 118, 125, 127, 128, 129, 130, 131, 133, 134, 141, 144, 148, 151, 166, 171, 172, 175, 176, 178, 181, 190, 193, 193, 196, 201, 204, 205, 212, 216, 219, 219, 221, 222, 227, 236, 249, 251, 253, 255, 258, 260, 261, 268, 275, 281, 282, 294, 296, 312, 316, 318, 320, 329, 330, 330, 332, 335, 337, 341, 360, 362, 363, 363, 376, 379, 382, 387, 387, 389, 393, 402, 406, 407, 413, 413, 446, 448, 449, 450, 452, 455, 462, 463, 473, 473, 488, 488, 489, 489, 491, 492, 494, 498, 506, 511, 519, 521, 524, 526, 546, 547, 547, 557, 557, 564, 565, 565, 566, 566, 570, 572, 594, 607, 608, 627, 652, 652, 653, 658, 699, 700, 724, 725, 728, 736, 738, 753, 755, 768, 782, 783], "highest_longitudinal_frequency_at_gamma_cm-1": 803, "frequencies_at_zone_boundary_cm-1": {"q = (0, 1/2, 0)": [63, 66, 73, 76, 84, 85, 106, 108, 109, 112, 115, 117, 120, 122, 124, 126, 128, 129, 133, 133, 135, 137, 137, 146, 150, 152, 162, 162, 165, 166, 168, 174, 178, 179, 189, 196, 197, 198, 206, 208, 208, 217, 227, 230, 230, 233, 235, 242, 244, 246, 255, 255, 259, 265, 267, 270, 273, 282, 286, 288, 299, 303, 311, 312, 322, 323, 335, 336, 345, 346, 355, 357, 360, 360, 370, 371, 373, 375, 377, 378, 389, 390, 394, 396, 406, 407, 418, 418, 445, 450, 454, 455, 470, 471, 473, 474, 475, 476, 480, 482, 485, 486, 489, 490, 496, 497, 521, 526, 526, 528, 541, 542, 542, 546, 551, 553, 560, 562, 570, 573, 573, 574, 582, 582, 602, 603, 606, 608, 672, 672, 683, 686, 694, 695, 701, 702, 747, 748, 760, 763, 767, 771, 773, 775], "q = (1/2, 0, 1/2)": [64, 65, 74, 75, 83, 88, 105, 105, 109, 110, 116, 117, 119, 122, 123, 125, 129, 130, 132, 134, 137, 139, 139, 142, 151, 154, 161, 162, 165, 166, 170, 176, 177, 178, 181, 183, 198, 205, 207, 208, 216, 218, 229, 230, 233, 235, 237, 242, 245, 250, 250, 252, 260, 261, 262, 272, 274, 275, 287, 288, 301, 305, 312, 314, 319, 320, 335, 338, 344, 344, 355, 356, 359, 365, 371, 371, 373, 373, 378, 379, 389, 392, 395, 397, 405, 407, 418, 420, 448, 450, 452, 453, 471, 472, 473, 474, 475, 476, 481, 484, 485, 486, 490, 491, 493, 494, 524, 524, 525, 528, 541, 541, 542, 543, 553, 553, 560, 561, 570, 572, 572, 573, 582, 583, 602, 604, 607, 608, 671, 672, 684, 685, 693, 695, 701, 703, 745, 748, 761, 764, 769, 770, 773, 775], "q = (0, 0, 1/2)": [66, 66, 75, 75, 101, 101, 105, 105, 107, 107, 115, 116, 116, 118, 122, 122, 127, 127, 130, 130, 134, 134, 139, 140, 151, 153, 160, 162, 166, 166, 168, 170, 178, 182, 195, 197, 198, 202, 204, 208, 216, 219, 220, 225, 233, 240, 241, 244, 246, 247, 253, 254, 255, 258, 261, 265, 282, 286, 290, 292, 293, 295, 318, 320, 326, 328, 342, 342, 344, 345, 345, 347, 359, 360, 380, 380, 381, 383, 383, 383, 388, 389, 390, 395, 409, 410, 411, 412, 426, 429, 444, 449, 455, 455, 456, 458, 479, 481, 482, 482, 498, 499, 504, 505, 508, 509, 523, 524, 524, 525, 526, 528, 549, 550, 551, 552, 564, 564, 570, 571, 572, 573, 583, 584, 596, 600, 620, 621, 653, 655, 662, 664, 718, 718, 720, 722, 740, 740, 742, 742, 768, 769, 790, 792], "q = (1/2, 0, 0)": [69, 71, 74, 76, 98, 100, 100, 101, 107, 108, 117, 118, 119, 120, 121, 123, 127, 128, 132, 133, 133, 136, 140, 145, 146, 147, 162, 164, 172, 173, 175, 176, 177, 177, 179, 181, 195, 198, 206, 208, 217, 218, 222, 224, 231, 231, 242, 243, 248, 250, 252, 258, 259, 259, 266, 266, 269, 273, 289, 290, 304, 305, 311, 311, 337, 338, 339, 342, 348, 351, 351, 355, 358, 359, 370, 370, 371, 373, 381, 383, 394, 395, 405, 405, 408, 409, 415, 415, 421, 422, 427, 429, 459, 465, 465, 467, 476, 478, 485, 488, 491, 493, 495, 495, 516, 517, 525, 526, 528, 530, 530, 533, 547, 549, 556, 556, 557, 559, 568, 569, 572, 573, 593, 595, 596, 596, 607, 609, 668, 669, 693, 693, 697, 697, 702, 705, 740, 742, 760, 762, 764, 764, 773, 773], "q = (0, 1/2, 1/2)": [70, 71, 74, 76, 97, 98, 100, 100, 109, 111, 116, 117, 120, 121, 122, 123, 125, 127, 130, 133, 135, 138, 140, 141, 145, 148, 161, 162, 172, 173, 176, 176, 178, 181, 185, 185, 196, 198, 198, 203, 216, 220, 224, 228, 230, 230, 242, 242, 245, 250, 251, 256, 257, 262, 266, 270, 273, 274, 288, 292, 303, 304, 310, 310, 337, 338, 341, 346, 349, 350, 352, 355, 357, 357, 369, 371, 373, 373, 381, 381, 391, 393, 405, 407, 407, 407, 414, 415, 421, 423, 426, 429, 462, 465, 467, 467, 474, 475, 486, 486, 493, 494, 495, 496, 515, 516, 525, 526, 528, 530, 532, 532, 546, 550, 555, 557, 557, 559, 567, 571, 574, 575, 592, 593, 595, 598, 606, 609, 668, 670, 692, 693, 696, 697, 703, 704, 742, 742, 760, 760, 764, 765, 773, 773], "q = (1/2, 1/2, 0)": [76, 78, 80, 80, 95, 96, 96, 99, 101, 102, 103, 106, 113, 116, 117, 123, 131, 131, 132, 136, 138, 138, 139, 140, 147, 150, 162, 162, 164, 164, 167, 169, 174, 179, 195, 195, 197, 205, 209, 209, 218, 225, 226, 231, 237, 238, 243, 245, 248, 249, 252, 255, 262, 265, 266, 268, 278, 281, 287, 290, 290, 292, 299, 300, 320, 321, 341, 342, 350, 352, 353, 354, 361, 363, 371, 374, 380, 382, 382, 382, 384, 384, 394, 395, 395, 398, 409, 409, 427, 428, 462, 464, 466, 466, 473, 473, 482, 486, 487, 487, 498, 499, 501, 501, 514, 514, 514, 516, 525, 527, 537, 539, 540, 540, 541, 542, 566, 567, 570, 572, 576, 576, 578, 579, 608, 611, 620, 624, 646, 648, 663, 664, 706, 710, 710, 710, 749, 750, 751, 751, 767, 768, 776, 777], "q = (1/2, 1/2, 1/2)": [79, 80, 84, 88, 92, 92, 93, 102, 103, 105, 107, 108, 109, 111, 114, 117, 120, 122, 131, 133, 137, 138, 141, 145, 147, 147, 154, 170, 174, 179, 182, 186, 192, 194, 196, 198, 201, 203, 205, 208, 208, 216, 220, 220, 225, 234, 234, 241, 241, 246, 252, 253, 259, 260, 263, 271, 277, 280, 284, 288, 290, 292, 294, 299, 307, 332, 332, 334, 334, 337, 340, 341, 344, 356, 372, 374, 376, 380, 382, 384, 387, 393, 395, 405, 406, 421, 422, 451, 454, 459, 461, 463, 470, 473, 474, 477, 478, 481, 481, 482, 486, 488, 490, 502, 504, 504, 513, 514, 516, 518, 521, 522, 532, 546, 552, 552, 552, 555, 574, 574, 581, 583, 585, 593, 595, 611, 643, 644, 648, 649, 650, 673, 710, 710, 726, 726, 736, 737, 748, 748, 753, 757, 781, 799]}, "dispersion_cm-1": {"(ζ, 0, 0)": {"ζ = 0": [0, 0, 0, 91, 92, 104, 104, 105, 109, 111, 111, 114, 119, 119, 125, 127, 128, 129, "…", 753, 755, 768, 782, 783], "ζ = 1/4*": [35, 40, 68, 92, 94, 95, 101, 104, 108, 111, 112, 115, 116, 119, 122, "…", 757, 758, 766, 777, 782], "ζ = 1/2": [69, 71, 74, 76, 98, 100, 100, 101, 107, 108, 117, 118, 119, 120, 121, "…", 762, 764, 765, 773, 773]}, "(0, ζ, 0)": {"ζ = 0": [0, 0, 0, 91, 92, 104, 104, 105, 109, 111, 111, 114, 119, 119, 125, 127, 128, 129, "…", 755, 768, 782, 783, 783], "ζ = 1/4*": [34, 40, 73, 85, 93, 98, 100, 105, 107, 110, 113, 114, 116, 120, 122, "…", 759, 767, 770, 781, 781], "ζ = 1/2": [63, 66, 73, 76, 84, 85, 106, 108, 109, 112, 115, 117, 120, 122, 124, "…", 763, 767, 771, 773, 775]}, "(0, 0, ζ)": {"ζ = 0": [0, 0, 0, 91, 92, 104, 104, 105, 109, 111, 111, 114, 118, 118, 125, 127, 128, 129, "…", 755, 768, 782, 783, 790], "ζ = 1/4*": [36, 40, 54, 89, 96, 97, 102, 106, 108, 115, 116, 117, 119, 120, 123, "…", 751, 767, 774, 789, 791], "ζ = 1/2": [66, 66, 75, 75, 101, 101, 105, 105, 107, 107, 115, 116, 116, 118, 122, 122, "…", 742, 768, 769, 791, 792]}}, "density_of_states": {"bin_width_cm-1": 50, "percent_of_modes": [0, 4, 13, 8, 9, 8, 7, 9, 5, 9, 7, 8, 2, 3, 4, 4, 0]}, "mean_frequency_cm-1": 369, "mean_frequency_by_element_cm-1": {"Hf": 169, "Zr": 241, "O": 465}, "debye_temperature_of_the_mean_frequency_K": 709, "widest_gap_cm-1": 0, "zero_point_energy_meV_per_atom": 68.7, "vibrational_free_energy_meV_per_atom": {"50 K": 69, "100 K": 67, "200 K": 59, "298 K": 43, "600 K": -40, "1000 K": -205}, "vibrational_entropy_J_per_K_mol_atoms": {"50 K": 1.0, "100 K": 4.3, "200 K": 11.8, "298 K": 18.5, "600 K": 33.4, "1000 K": 45.5}, "isochoric_heat_capacity_J_per_K_mol_atoms": {"50 K": 2.5, "100 K": 7.3, "200 K": 14.7, "298 K": 18.8, "600 K": 23.0, "1000 K": 24.2}, "isochoric_specific_heat_at_298_K_J_per_g_K": 0.282, "mean_on_site_force_constant_N_per_m": {"Hf": 378, "Zr": 371, "O": 229}, "rms_displacement_along_one_axis_at_298_K_Å": {"Hf": 0.052, "Zr": 0.053, "O": 0.07}, "rms_displacement_along_one_axis_at_0_K_Å": {"Hf": 0.026, "Zr": 0.031, "O": 0.052}, "rms_displacement_by_axis_at_298_K_Å": {"Hf": {"a": 0.051, "b": 0.051, "c": 0.052}, "Zr": {"a": 0.053, "b": 0.052, "c": 0.053}, "O": {"a": 0.067, "b": 0.067, "c": 0.074}}}, "ground_state": {"method": "r²SCAN", "program": "dft", "energy_above_hull_meV_per_atom": 0, "magnetic_order": "none"}, "notes_on_the_results": {"notes": ["The zone's boundary is listed only where a wave doubles the cell. The softest mode there has 88% of its kinetic energy on Hf and 11% on O, and moves the atoms mostly along c. Hf moves furthest.", "The spectrum has no gap wider than 6 cm⁻¹."]}, "run_times": {"this_property": ["r²SCAN single point, 649 runs: from 41 s (48 atoms, 4×4×4 k-mesh) to 3.3 min (96 atoms, 32 k-points) on 16 vCPUs, summing to 21 h.", "r²SCAN DFPT permittivity and Born charges with their ground state (48 atoms, 3×3×3 k-mesh, further k-points of its own for the field's response): 84 s on 16 vCPUs (AMD EPYC).", "phonopy, phonon spectrum and thermal properties from given force constants (48 atoms): 23 s on 4 vCPUs (AMD EPYC).", "phonopy, phonon density of states from given force constants (48 atoms): 10 s on 4 vCPUs (AMD EPYC).", "phonopy, phonon dispersion from given force constants (48 atoms): 2 s on 4 vCPUs (AMD EPYC).", "Together these used 341 vCPU-hours."]}}